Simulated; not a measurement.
{"formula": "CoSiO3", "space_group": "Pbca", "property": "orbital make-up of the electronic states", "method": {"name": "r²SCAN+U (U = 2.3 eV on Co), with Löwdin's projections of the states", "program": "our DFT code", "known_error": "In our tests on eleven compounds of Cr to Ni, VASP's U, which acts on other orbitals than our DFT code's, gave the d states 1 to 9 points more of the valence edge, in one made the lowest empty state another band's, and moved the d states' centre up by up to 0.4 eV and the anion's p down by up to 0.6 in the five where those were compared, while another choice of orbitals often changes a share by 10 to 60% of itself."}, "notes": ["Our DFT code projects the states on free atoms' orbitals, made orthogonal by Löwdin's method, and our own script averages over energy, so counts and shares are approximate.", "A shell's centre is the mean energy of the middle 80% of its filled states, over all its element's atoms, and its marks are the means around their 10% and 90% points. Its count includes its share of the bonds, so a formally empty shell has one too.", "What a shell has below the lowest energy that is counted, as in the 2s bands of N, O and F, is left out, so its count can be short.", "Energies are from the valence-band top, and states are counted down to −12 eV. A shell may have gaps between its marks, so its centre is a mean and needn't be a level. Weight in a distant band can pull a mark far out, and the centre too.", "The U lowers the filled states of the shell that it acts on and raises the empty ones, so these figures depend on its size.", "The shares of the highest filled and the lowest empty state are means over any states that are degenerate with them. Those within 0.3 eV can differ, since a flatter band nearby can outweigh that state.", "The rest of the states lies in shells that aren't named, such as most elements' outer s, or in no orbital, as between the atoms. Most metals' empty p shells aren't projected on, so their neighbours' counts and shares take in part of that weight.", "The remaining notes are on the crystal's structure and ground state.", "The measured crystal that matches it was made under high pressure, and may be only metastable at normal pressure.", "In our tests on oxides, the gap in r²SCAN with a U missed measured ones by 0.5 eV on average, and was about as often too wide as too narrow.", "r²SCAN+U can choose the wrong magnetic order, or give one to a crystal that really has none."], "caution": "The crystal's structure or ground state is in some doubt; see the notes after the results.", "values": {"filled_shells": {"Co 3d": {"electrons_per_atom": 7.2, "centre_eV": -2.51, "lower_mark_eV": -5.4, "upper_mark_eV": -0.3}, "Si 3p": {"electrons_per_atom": 0.9, "centre_eV": -5.67, "lower_mark_eV": -7.9, "upper_mark_eV": -2.6}, "O 2p": {"electrons_per_atom": 5.2, "centre_eV": -3.95, "lower_mark_eV": -7.1, "upper_mark_eV": -1.4}}, "shares_within_0.3_eV_of_the_valence_band_top_percent": {"Co 3d": 79, "O 2p": 20, "the rest": 1}, "shares_within_0.3_eV_of_the_conduction_band_bottom_percent": {"Co 3d": 94, "O 2p": 4, "Si 3p": 1, "the rest": 1}, "shares_of_the_highest_filled_state_percent": {"Co 3d": 77, "O 2p": 22, "Si 3p": 1, "the rest": 1}, "shares_of_the_lowest_empty_state_percent": {"Co 3d": 93, "O 2p": 5, "Si 3p": 1, "the rest": 2}}, "structure": {"cell": {"a": 5.207, "b": 18.344, "c": 8.915}, "sites": [["Co", "8c", 0.13, 0.1238, 0.1546], ["Co", "8c", 0.1393, 0.1233, 0.5122], ["Si", "8c", 0.0513, 0.728, 0.6596], ["Si", "8c", 0.2063, 0.0273, 0.8357], ["O", "8c", 0.0368, 0.684, 0.1619], ["O", "8c", 0.0555, 0.6909, 0.4971], ["O", "8c", 0.0955, 0.5525, 0.6981], ["O", "8c", 0.1758, 0.1965, 0.7304], ["O", "8c", 0.1902, 0.5679, 0.9827], ["O", "8c", 0.2071, 0.5613, 0.3401]], "relaxed_in": "r²SCAN+U (U = 2.3 eV on Co)", "starting_structure": "a measured one from the Crystallography Open Database"}, "ground_state": {"method": "r²SCAN+U", "program": "our DFT code", "energy_above_hull_meV_per_atom": 6, "magnetic_order": "antiferromagnetic"}, "notes_on_the_results": {"notes": ["The remaining notes are on the crystal's structure and ground state.", "The electrons with a U may settle in several states, and this is the lowest that a search found in this cell."]}, "run_times": {"this_property": ["Our DFT code, r²SCAN+U single point with density of states (80 atoms, 45 k-points, 231-point k-mesh for the density of states, spin-polarised): 22 min on 16 vCPUs (AMD EPYC)."]}}